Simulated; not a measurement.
{"formula": "Rb2SrUTe4", "space_group": "P2/m", "property": "band gap", "method": {"name": "HSE06, without phonons or spin–orbit coupling", "program": "dft", "known_error": "We have no test on such magnets, and in our tests on four magnetic dioxides of actinides HSE06 missed the measured gap by 0.3 eV on average."}, "notes": ["The least direct gap is taken within one spin.", "Spin–orbit coupling, which is left out, splits the 5f bands of uranium, and may change this gap markedly.", "HSE06 with spin–orbit coupling isn't set up here for magnets.", "Coordinates of k are in the reciprocal axes of the conventional cell.", "The remaining notes are on the crystal's structure and ground state.", "A partly filled 5f shell has several states in r²SCAN, and a calculation can end in one that is up to 0.1 eV per atom above the lowest, with another gap and another ranking of the magnetic orders.", "The ground state's moments on uranium are the spins alone, without the orbital moments that spin–orbit coupling brings. The real moments on uranium, and their order, may be quite different, or they may vanish.", "r²SCAN+rVV10 can choose the wrong magnetic order, or give one to a crystal that really has none."], "structure": {"cell": {"a": 8.087, "b": 4.673, "c": 8.795, "beta": 107.55}, "sites": [["Rb", "1a", 0, 0, 0], ["Rb", "1e", 0.5, 0.5, 0], ["Sr", "1f", 0, 0.5, 0.5], ["U", "1g", 0.5, 0, 0.5], ["Te", "2m", 0.2598, 0, 0.7077], ["Te", "2n", 0.2817, 0.5, 0.2961]], "relaxed_in": "r²SCAN+rVV10", "starting_structure": "a calculated one from the Alexandria database"}, "values": {"band_gap_eV": 1.56, "gap_type": "indirect", "valence_top_at": "Γ", "conduction_bottom_at": "zone-boundary point k = (0, 0.5, 0)", "least_direct_gap_eV": 1.83, "least_direct_gap_at": "zone-boundary point k = (0.5, 0, −0.5)", "band_gap_with_spin_orbit_eV": null}, "ground_state": {"method": "r²SCAN+rVV10", "program": "dft", "energy_above_hull_meV_per_atom": 1, "band_gap_eV": 0.36, "band_gap_with_spin_orbit_eV": 0.0, "magnetic_order": "ferromagnetic"}, "notes_on_the_results": {"notes": ["Both edges belong to the majority spin."]}, "run_times": {"this_property": ["HSE06 single point with band energies, 2 runs (8 atoms, 45 k-points, bands at 8 k-points, spin-polarised): 13 to 74 min each on 16 vCPUs.", "PBEsol+U single point, 2 runs (8 atoms, 12 k-points, spin-polarised): 30 to 85 s each on 4 vCPUs (Intel Xeon).", "PBEsol+U search for the lowest filling of the orbitals (8 atoms, 12 k-points, spin-polarised, light settings): 4.3 min on 4 vCPUs (Intel Xeon).", "Together these used 24 vCPU-hours."]}}